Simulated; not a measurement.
{"formula": "TaVGe4", "space_group": "C2/m", "property": "electric field gradients and quadrupole couplings", "method": {"name": "r²SCAN", "program": "dft", "known_error": "In our tests on 74 crystals, 83 quadrupole couplings of various elements lay typically 10% from the measured ones, and within 25% four times in five, though small ones can be far off."}, "notes": ["The gradients are for atoms at rest. Vzz is the tensor's principal value of largest size. A coupling is the size of eQVzz/h, for the isotope's tabulated quadrupole moment Q (Stone, IAEA, INDC(NDS)-0833, 2021). A site's number counts its element's sites in the structure's order.", "Spin–orbit coupling is left out, which can move the gradients at and beside Ta. In our tests it moved some heavy elements' by next to nothing, and Bi's in Bi₂Se₃ by over half."], "caution": "Some of these results are doubtful; see the notes after them.", "structure": {"cell": {"a": 8.973, "b": 3.321, "c": 6.643, "beta": 111.7}, "sites": [["Ta", "2a", 0, 0, 0], ["V", "2c", 0, 0, 0.5], ["Ge", "4i", 0.3377, 0, 0.1781], ["Ge", "4i", 0.3387, 0, 0.6603]], "relaxed_in": "r²SCAN", "starting_structure": "a calculated one from the Alexandria database"}, "values": {"sites": {"Ta": {"Vzz_1e21_V_per_m2": -3.99, "asymmetry": 0.69, "isotope": "181Ta", "quadrupole_coupling_size_MHz": 306, "highest_NQR_line_MHz": 62.2}, "V": {"Vzz_1e21_V_per_m2": -1.23, "asymmetry": 0.95, "Vzz_axis": "at 48° to its shortest bond (to Ge)", "isotope": "51V", "quadrupole_coupling_size_MHz": 1.55, "highest_NQR_line_MHz": 0.3}, "Ge1": {"Vzz_1e21_V_per_m2": 1.35, "asymmetry": 0.97, "isotope": "73Ge", "quadrupole_coupling_size_MHz": 6.4, "highest_NQR_line_MHz": 0.979}, "Ge2": {"Vzz_1e21_V_per_m2": 2.62, "asymmetry": 0.33, "isotope": "73Ge", "quadrupole_coupling_size_MHz": 12.4, "highest_NQR_line_MHz": 2.05}}}, "ground_state": {"method": "r²SCAN", "program": "dft", "energy_above_hull_meV_per_atom": 137, "magnetic_order": "none"}, "notes_on_the_results": {"notes": ["By Löwdin's projections, V's d orbitals hold 4.06 electrons, and dxy + dx²−y² − (dxz + dyz)/2 − dz² is −0.05, with z along the axis of Vzz. These counts move charge from anions to cations, so they compare only between sites with like neighbours, and to about 0.03 electron. A positive imbalance makes Vzz more positive, but uneven p orbitals, which aren't counted, often outweigh it.", "At Ta, Ge1 and Ge2, a coarser mesh of k-points may change the gradient by up to a quarter, or by 0.04 × 10²¹ V/m² where it is small.", "Where the asymmetry is near 1, Vzz's sign and axis say little."]}, "run_times": {"this_property": ["r²SCAN single point with electric field gradients, 2 runs (6 atoms): 13 s (2,304 k-points) and 30 s (4,500 k-points) on 16 vCPUs (AMD EPYC).", "r²SCAN single point (6 atoms, 972 k-points): 40 s on 4 vCPUs (AMD EPYC).", "Together these used 14 vCPU-minutes."]}}